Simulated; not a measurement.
{"formula": "In6Se7", "space_group": "P2_1/m", "property": "surface energy and work function", "of": {"face": "(1 0 0)", "termination": "InSe, with Se at 0.24 Å beneath it as cut"}, "method": {"name": "r²SCAN+rVV10 on a slab", "program": "dft", "known_error": "In our r²SCAN tests, work functions were 0.2 eV too low on average and up to 0.7 (37 faces of 16 crystals), and five elements' mean surface energies within 21% of measurement; compounds' are untested."}, "notes": ["The surface stress is rough: in our test on one face of a metal, it went from 0.8 to 1.9 N/m with the mesh and the thickness.", "The cut breaks 16.7 In–Se (2.66 to 3.43 Å) bonds per nm², for the two new faces together.", "The slab is bare and stoichiometric. A learned potential (PET-OMat) chose its cut and starting positions, from which r²SCAN+rVV10 relaxed it. A reconstruction may have been missed, and no other thickness was tried."], "caution": "Some of these results are doubtful; see the notes after them.", "structure": {"cell": {"a": 9.465, "b": 4.065, "c": 17.705, "beta": 100.79}, "sites": [["In", "2e", 0.0172, 0.25, 0.1048], ["In", "2e", 0.0679, 0.25, 0.6253], ["In", "2e", 0.328, 0.25, 0.967], ["In", "2e", 0.4709, 0.25, 0.7725], ["In", "2e", 0.6471, 0.25, 0.4529], ["In", "2e", 0.8187, 0.25, 0.6873], ["Se", "2e", 0.1218, 0.25, 0.8412], ["Se", "2e", 0.1637, 0.25, 0.4938], ["Se", "2e", 0.2429, 0.25, 0.2262], ["Se", "2e", 0.5307, 0.25, 0.0933], ["Se", "2e", 0.5559, 0.25, 0.5926], ["Se", "2e", 0.7539, 0.25, 0.3192], ["Se", "2e", 0.8303, 0.25, 0.9674]], "relaxed_in": "r²SCAN+rVV10", "starting_structure": "a calculated one from the Materials Project", "slab": {"atoms": 52, "thickness_A": 18.6, "surface_cell": {"a": 4.06, "b": 17.7, "gamma": 90.0}}}, "values": {"surface_energy_J_per_m2": 0.5, "work_function_eV": null, "tensile_surface_stress_averaged_over_directions_N_per_m": 0.5, "outer_atoms_move_out_from_slab_middle_A": {"Se": 0.38, "In": 0.02}}, "ground_state": {"method": "r²SCAN+rVV10", "program": "dft", "energy_above_hull_meV_per_atom": 16, "magnetic_order": "none"}, "notes_on_the_results": {"notes": ["The crystal has next to no gap, but the slab has one of 0.44 eV, and its Fermi level is taken at the middle of that. So its levels are unreliable, and aren't given as values.", "Another cut of this face gives 0.56 J/m².", "The remaining notes are on the crystal's structure and ground state.", "The ground state's bands, in r²SCAN+rVV10, touch or overlap only slightly, and that functional can close a real gap."]}, "run_times": {"this_property": ["The learned potential PET-OMat, first guess at the structure, which DFT may not use (26 atoms): 14 s on 4 vCPUs (AMD EPYC).", "The learned potential PET-OMat, screening and relaxations of candidate slabs, 3 runs (at most 128 atoms): from 1.9 min (1 face) to 8.5 min (13 faces) on 16 vCPUs, summing to 12 min.", "r²SCAN+rVV10 relaxation in a fixed cell, 4 runs (cell with vacuum): from 74 s (26 atoms, 36 k-points, 7 steps) to 2.2 min (52 atoms, 27 k-points, 8 steps) on 16 vCPUs (AMD EPYC), summing to 6.7 min.", "r²SCAN+rVV10 single point, 7 runs: from 54 s (26 atoms, 336 k-points) to 2.2 min (52 atoms, 56 k-points, cell with vacuum) on 16 vCPUs (AMD EPYC), summing to 9.5 min.", "r²SCAN+rVV10 single point with band energies, 4 runs (cell with vacuum): from 79 s (26 atoms, 84 k-points, bands at 21 k-points) to 2.5 min (52 atoms, 56 k-points, bands at 21 k-points) on 16 vCPUs (AMD EPYC), summing to 7.7 min.", "Together these used 9.7 vCPU-hours.", "These runs were for 4 cuts of its faces together."]}}